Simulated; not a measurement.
{"formula": "LaPt2Zn3", "space_group": "P6/mmm", "property": "surface energy and work function", "of": {"face": "(1 0 -1 1)", "terminations": ["Zn, with Pt at 0.52 Å beneath it as cut", "Pt, with LaZn2 at 1.05 Å beneath it as cut"]}, "method": {"name": "r²SCAN on a slab", "program": "dft", "known_error": "In our r²SCAN tests, work functions were 0.2 eV too low on average and up to 0.7 (37 faces of 16 crystals), and five elements' mean surface energies within 21% of measurement; compounds' are untested."}, "notes": ["The surface stress is rough: in our test on one face of a metal, it went from 0.8 to 1.9 N/m with the mesh and the thickness.", "The slab's two sides differ, so its energy and stress are their means, and any pair of numbers is in the order of the terminations.", "The slab is bare and stoichiometric. A learned potential (PET-OMat) chose its cut and starting positions, from which r²SCAN relaxed it, with its middle held. A reconstruction may have been missed, and no other thickness was tried.", "The values leave out spin–orbit coupling."], "values": {"mean_surface_energy_J_per_m2": 1.31, "work_function_eV": [4.21, 3.8], "mean_tensile_surface_stress_averaged_over_directions_N_per_m": 1.4, "outer_atoms_move_out_from_slab_middle_A": [{"Zn": -0.12}, {"Pt": -0.32}]}, "structure": {"cell": {"a": 5.461, "c": 4.21}, "sites": [["La", "1a", 0, 0, 0], ["Pt", "2c", "1/3", "2/3", 0], ["Zn", "3g", 0.5, 0, 0.5]], "relaxed_in": "r²SCAN", "starting_structure": "a calculated one from the Open Quantum Materials Database", "slab": {"atoms": 30, "thickness_A": 15.7, "surface_cell": {"a": 5.46, "b": 6.9, "gamma": 66.7}}}, "ground_state": {"method": "r²SCAN", "program": "dft", "energy_above_hull_meV_per_atom": 29, "magnetic_order": "none"}, "notes_on_the_results": {"notes": ["The cut breaks 17.3 La–Zn (3.45 Å), 17.3 Pt–Zn (2.63 Å), 5.8 La–Pt (3.15 Å), 5.8 Pt–Pt (3.15 Å) and 5.8 Zn–Zn (2.73 Å) bonds per nm², for the two new faces together.", "Another cut of this face gives 1.3 J/m²."]}, "run_times": {"this_property": ["The learned potential PET-OMat, first guess at the structure, which DFT may not use (6 atoms): 11 s on 4 vCPUs (AMD EPYC).", "The learned potential PET-OMat, screening and relaxations of candidate slabs, 3 runs (at most 112 atoms): from 36 s (1 face) to 3.0 min (12 faces) on 16 vCPUs (Intel Xeon), summing to 4.5 min.", "r²SCAN relaxation in a fixed cell, 5 runs (cell with vacuum): from 11 s (24 atoms, 49 k-points, 4 steps) to 1.8 min (30 atoms, 49 k-points, 5 steps) on 16 vCPUs, summing to 4.4 min.", "r²SCAN single point, 7 runs: from 12 s (24 atoms, 100 k-points, cell with vacuum) to 4.3 min (60 atoms, 48 k-points, cell with vacuum) on 16 vCPUs, summing to 8.0 min.", "r²SCAN single point, 3 runs (6 atoms): from 19 s (1,600 k-points) to 76 s (2,100 k-points) on 4 vCPUs (Intel Xeon), summing to 2.7 min.", "Together these used 4.7 vCPU-hours.", "These runs were for 5 cuts of its faces together."]}}